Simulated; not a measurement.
{"material": "amorphous SiO₂/largely crystalline HfO₂ with an oxide layer of 50% Mo and 50% Y", "family": "dipole layers between amorphous silica and largely crystalline hafnia", "design": {"dopant": "Y", "codopant": "Mo", "share": 50}, "added_cations_1e14_per_cm2": {"Mo": 3.63, "Y": 3.63}, "method": "Learned potentials made this structure. NEP89 quenched the two films, and PET-MAD relaxed them, and then, with every mass set to 25 u, melted the middle of the stack at 5000 K, held it at 3200 K for 4.5 ps, cooled it to 1400 K in 9 ps and then to 100 K, and relaxed it. r²SCAN at 500 eV (PAW, Γ point, dipole correction) then relaxed it for up to 12 steps, towards 0.12 eV/Å. Atoms tagged 0 stayed where the potentials put them, and those tagged 2 moved as one body. The undoped stacks' and crystalline oxides' values were calculated beforehand in the DFT code, with the same PAW files. A threshold shift is the vacuum step of a blank, which is the same stack with a layer of HfO₂, less this stack's.", "check_against_measurements": "This method missed its check: for six elements, differences between mean shifts were 0.32 V off, where 0.25 was allowed and predicting no change gives 0.44. That supports a large change's direction, and not its size. The other quantities are unchecked. No measured shift was compared for Mo. Measured with Y alone, in other stacks: −0.14 V for 0.1 nm of its oxide, and −0.22 V for 0.7 nm (Zheng et al., IEEE Transactions on Electron Devices, 2022).", "limits": "There is no silicon channel, gate metal or fixed charge, and the layer was put at the interface by hand. The potentials have no explicit long-range electrostatics. PET-MAD's energies favour large dipoles more than r²SCAN's do, so it probably exaggerates differences between layers. The slab's free faces can set its gap. The melt's height is fixed by an assumed volume for each oxide, which the added thickness mostly repeats.", "note": "This is one small glass. Its step scatters from glass to glass by 0.6 to 1.2 V, depending on the layer, so only the mean of many is a prediction. A state's shares are as the DFT code divides it among the atoms, and another division would give other shares.", "zero_of_the_shifts": "The blank only adds HfO₂ to HfO₂, which should shift nothing, yet its vacuum step lies 0.26 ± 0.05 V from that of the stack with no layer, for an unknown cause. So the zero of these shifts is unsure by about that much, and those from the blank were mostly more negative than the measured ones. This layer's mean shift is negative from the blank and positive from the stack with no layer, so the calculation doesn't show which way it moves a threshold.", "threshold_shift_of_all_cells_V": {"mean": -0.226, "standard_error": 0.074, "cells": 128, "mean_from_the_stack_with_no_layer": 0.039}, "r2SCAN": {"vacuum_step_hafnia_less_silica_eV": -1.11, "slab_gap_eV": 2.076, "highest_filled_state_shares": {"Si": 0.01, "O": 0.95, "Hf": 0.01, "Y": 0.03, "Mo": 0.0}, "lowest_empty_state_shares": {"Si": 0.02, "O": 0.36, "Hf": 0.0, "Y": 0.02, "Mo": 0.6}, "threshold_shift_V": 0.149, "largest_force_left_eV_per_angstrom": 0.671, "dopants": {"Mo": {"effective_coordination_number": 3.88, "oxygen_bond_angstrom": 1.779, "share_of_its_oxygens_on_Si": 0.29, "share_of_its_oxygens_on_Hf": 0.18}, "Y": {"effective_coordination_number": 4.67, "oxygen_bond_angstrom": 2.217, "share_of_its_oxygens_on_Si": 0.21, "share_of_its_oxygens_on_Hf": 0.53}}, "Si_O_Si_bridges": 44, "oxygens_on_one_Si": 8, "O_O_bonds": 0}, "structure_from_the_learned_potentials": {"cell_angstrom": [10.5, 10.5, 30.0], "elements": "Si O Si O O Si Si O Si O O O O Si O Si O O O O Si O Si O O Si Si Si O O O O Si O O Si O O O Si O O O Si O Si O O O O O O O Si Si O O O O O O O Si Si Si O Si O O Si O O Hf Hf Hf Hf Hf O O O Hf Hf O Hf Hf O O O O O O Hf O O O O O O Hf Hf O Hf O O O O O O Hf O O O Hf O Hf O Hf Hf O O O O O Hf O Hf O O O O O Hf Hf O Hf Hf O O O O O O O O O Y Mo O O O Mo O O O O O Mo O O O O O O O O Y Y Y Mo O", "tags": "11110010100100000000010111100001010100101010001010110011000111111111001122212222211122112112121211111212111212122212112122121212122112212111212211111111111111111111111111", "positions_angstrom": [[6.979, 4.726, 9.128], [4.182, 0.617, 14.07], [1.245, 1.684, 11.259], [2.603, 2.481, 15.03], [0.617, 8.298, 5.794], [5.634, 7.336, 8.475], [4.669, 3.161, 10.818], [6.863, 6.361, 8.924], [9.412, 10.426, 11.259], [8.092, 10.269, 7.871], [0.619, 5.64, 5.93], [4.919, 8.062, 9.753], [3.835, 1.949, 5.304], [0.667, 4.243, 6.76], [4.625, 6.351, 7.649], [8.202, 0.136, 6.276], [4.425, 3.103, 7.546], [7.179, 9.641, 5.464], [0.771, 4.534, 8.358], [8.822, 2.155, 8.505], [4.677, 1.736, 8.384], [5.766, 3.993, 9.932], [8.435, 2.931, 7.138], [2.47, 9.052, 9.976], [1.351, 8.147, 16.159], [2.057, 4.581, 11.482], [4.049, 0.92, 12.485], [1.352, 7.004, 6.39], [7.817, 1.752, 6.153], [5.42, 7.312, 5.303], [9.778, 3.491, 6.438], [10.364, 9.479, 10.332], [3.579, 0.453, 5.947], [5.048, 2.173, 12.057], [2.006, 3.444, 6.327], [3.871, 8.773, 10.796], [9.753, 10.49, 5.796], [1.272, 7.04, 8.024], [1.626, 5.099, 13.002], [5.799, 8.831, 5.869], [4.398, 10.165, 11.477], [2.869, 7.014, 5.842], [2.49, 1.313, 12.206], [7.788, 0.97, 8.919], [6.238, 1.427, 8.708], [0.658, 9.84, 6.292], [8.175, 4.661, 10.22], [2.009, 0.063, 5.737], [9.909, 6.498, 9.642], [0.725, 9.852, 7.901], [8.135, 0.495, 10.419], [5.492, 5.8, 12.814], [3.978, 0.544, 7.525], [3.627, 3.347, 6.15], [8.904, 5.979, 10.774], [1.423, 0.991, 9.797], [5.976, 8.555, 7.462], [4.214, 4.76, 5.551], [7.401, 4.099, 7.661], [1.15, 3.295, 11.128], [8.822, 9.517, 12.461], [3.968, 2.104, 9.784], [8.083, 8.11, 12.642], [0.833, 5.96, 9.127], [3.799, 1.493, 15.444], [3.615, 4.24, 11.397], [1.171, 9.92, 9.459], [8.03, 7.24, 11.282], [4.566, 9.791, 5.386], [4.319, 6.324, 6.046], [10.33, 1.125, 11.854], [1.773, 5.786, 10.429], [7.037, 4.392, 23.166], [9.624, 2.638, 24.264], [4.374, 9.641, 24.257], [2.621, 4.182, 19.095], [9.626, 9.638, 24.262], [8.477, 0.892, 24.69], [5.628, 6.139, 22.681], [2.906, 6.14, 22.877], [1.79, 4.391, 23.168], [5.824, 6.111, 20.486], [4.46, 7.66, 20.529], [0.173, 2.53, 20.535], [9.623, 6.137, 24.264], [5.668, 4.394, 24.64], [1.454, 9.593, 18.778], [1.608, 4.25, 21.013], [0.418, 7.893, 24.63], [3.918, 9.959, 19.666], [4.532, 4.666, 19.91], [1.79, 7.892, 23.16], [9.542, 6.323, 18.73], [8.476, 4.391, 24.692], [6.95, 7.897, 21.033], [0.417, 4.387, 24.638], [8.551, 8.131, 17.03], [1.509, 0.811, 20.996], [2.853, 8.073, 19.447], [2.774, 0.828, 18.712], [3.227, 0.646, 16.79], [7.039, 7.886, 23.162], [7.739, 4.641, 16.913], [2.903, 2.643, 22.88], [6.529, 0.917, 20.949], [3.776, 8.454, 14.578], [0.861, 4.542, 17.871], [0.379, 2.633, 22.682], [5.575, 2.839, 20.546], [8.158, 6.137, 22.87], [9.618, 7.887, 20.66], [5.624, 2.649, 22.681], [7.04, 0.891, 23.162], [2.903, 9.642, 22.869], [0.168, 9.72, 20.577], [5.666, 0.893, 24.629], [8.01, 0.937, 19.235], [5.63, 9.481, 20.57], [8.477, 7.884, 24.69], [9.706, 4.381, 20.279], [8.153, 2.643, 22.876], [3.227, 7.895, 24.687], [6.687, 2.563, 18.927], [4.374, 2.643, 24.267], [1.597, 8.095, 21.044], [1.788, 0.891, 23.163], [8.07, 1.98, 14.346], [3.227, 0.89, 24.688], [2.022, 6.238, 19.343], [0.376, 9.642, 22.676], [5.668, 7.892, 24.633], [8.204, 7.904, 19.111], [9.411, 4.303, 18.13], [3.226, 4.394, 24.697], [4.375, 6.142, 24.266], [0.254, 6.128, 20.452], [5.626, 9.637, 22.674], [6.87, 9.631, 19.048], [1.512, 2.379, 18.962], [6.806, 4.403, 21.088], [0.383, 6.136, 22.683], [3.98, 2.273, 19.466], [0.417, 0.886, 24.636], [8.15, 9.638, 22.88], [5.161, 2.213, 15.93], [5.661, 3.657, 17.279], [5.144, 7.313, 13.452], [8.071, 0.979, 17.06], [3.835, 7.754, 12.089], [9.383, 9.793, 18.926], [3.0, 7.614, 15.926], [0.802, 7.762, 13.317], [3.509, 4.198, 17.326], [6.728, 6.539, 18.792], [9.404, 2.394, 18.841], [2.885, 5.975, 15.349], [9.03, 1.686, 15.706], [6.501, 8.442, 12.98], [8.691, 7.21, 13.851], [5.73, 6.925, 15.153], [9.693, 5.459, 12.103], [10.399, 5.735, 15.166], [10.216, 0.381, 15.4], [9.965, 3.168, 16.177], [9.373, 0.893, 20.85], [1.7, 4.12, 15.9], [7.807, 6.549, 15.871], [10.287, 9.41, 16.987], [0.172, 6.214, 13.492], [3.741, 7.776, 17.548]]}, "structure_after_r2SCAN": {"cell_angstrom": [10.5, 10.5, 30.0], "elements": "Si O Si O O Si Si O Si O O O O Si O Si O O O O Si O Si O O Si Si Si O O O O Si O O Si O O O Si O O O Si O Si O O O O O O O Si Si O O O O O O O Si Si Si O Si O O Si O O Hf Hf Hf Hf Hf O O O Hf Hf O Hf Hf O O O O O O Hf O O O O O O Hf Hf O Hf O O O O O O Hf O O O Hf O Hf O Hf Hf O O O O O Hf O Hf O O O O O Hf Hf O Hf Hf O O O O O O O O O Y Mo O O O Mo O O O O O Mo O O O O O O O O Y Y Y Mo O", "tags": "11110010100100000000010111100001010100101010001010110011000111111111001122212222211122112112121211111212111212122212112122121212122112212111212211111111111111111111111111", "positions_angstrom": [[6.985, 4.737, 9.12], [4.394, 0.759, 13.952], [1.291, 1.665, 11.248], [3.165, 2.937, 14.639], [0.617, 8.298, 5.794], [5.634, 7.336, 8.475], [4.669, 3.194, 10.763], [6.863, 6.361, 8.924], [9.42, 10.438, 11.242], [8.092, 10.269, 7.871], [0.619, 5.64, 5.93], [4.918, 8.044, 9.747], [3.835, 1.949, 5.304], [0.667, 4.243, 6.76], [4.625, 6.351, 7.649], [8.202, 0.136, 6.276], [4.425, 3.103, 7.546], [7.179, 9.641, 5.464], [0.771, 4.534, 8.358], [8.822, 2.155, 8.505], [4.677, 1.736, 8.384], [5.736, 4.024, 9.864], [8.435, 2.931, 7.138], [2.462, 9.011, 10.014], [1.918, 8.759, 15.684], [2.066, 4.592, 11.498], [4.14, 0.94, 12.382], [1.352, 7.004, 6.39], [7.817, 1.752, 6.153], [5.42, 7.312, 5.303], [9.778, 3.491, 6.438], [10.352, 9.476, 10.315], [3.579, 0.453, 5.947], [5.136, 2.179, 11.927], [2.006, 3.444, 6.327], [3.883, 8.727, 10.813], [9.753, 10.49, 5.796], [1.272, 7.04, 8.024], [1.665, 5.176, 12.994], [5.799, 8.831, 5.869], [4.437, 10.124, 11.444], [2.869, 7.014, 5.842], [2.557, 1.284, 12.162], [7.788, 0.97, 8.919], [6.238, 1.427, 8.708], [0.658, 9.84, 6.292], [8.162, 4.646, 10.226], [2.009, 0.063, 5.737], [9.912, 6.454, 9.623], [0.725, 9.852, 7.901], [8.145, 0.518, 10.414], [5.74, 5.651, 12.475], [3.978, 0.544, 7.525], [3.627, 3.347, 6.15], [8.937, 5.938, 10.784], [1.449, 0.966, 9.787], [5.976, 8.555, 7.462], [4.214, 4.76, 5.551], [7.401, 4.099, 7.661], [1.189, 3.281, 11.162], [8.761, 9.55, 12.425], [3.934, 2.129, 9.758], [8.068, 8.112, 12.568], [0.845, 5.953, 9.123], [4.226, 1.854, 15.178], [3.63, 4.249, 11.408], [1.18, 9.896, 9.463], [8.084, 7.237, 11.219], [4.566, 9.791, 5.386], [4.319, 6.324, 6.046], [10.373, 1.107, 11.837], [1.79, 5.774, 10.418], [7.68, 4.877, 22.694], [10.268, 3.124, 23.793], [5.017, 10.126, 23.786], [3.228, 4.7, 18.609], [10.27, 10.124, 23.79], [9.121, 1.377, 24.218], [6.271, 6.625, 22.21], [3.55, 6.626, 22.405], [2.434, 4.877, 22.697], [6.472, 6.596, 19.946], [5.115, 8.134, 20.069], [0.747, 3.069, 20.091], [10.267, 6.623, 23.792], [6.311, 4.88, 24.169], [2.049, 10.053, 18.395], [2.238, 4.748, 20.554], [1.061, 8.379, 24.159], [4.546, 10.446, 19.256], [5.22, 5.172, 19.298], [2.434, 8.377, 22.689], [10.126, 6.824, 18.296], [9.12, 4.877, 24.221], [7.606, 8.363, 20.536], [1.06, 4.872, 24.167], [9.136, 8.68, 16.616], [2.158, 1.3, 20.508], [3.473, 8.576, 19.044], [3.271, 1.342, 18.496], [3.619, 1.156, 16.556], [7.683, 8.372, 22.691], [8.332, 5.014, 16.573], [3.547, 3.129, 22.409], [7.181, 1.411, 20.492], [4.527, 8.925, 14.532], [1.535, 5.115, 17.378], [1.022, 3.119, 22.211], [6.197, 3.327, 20.051], [8.801, 6.623, 22.399], [10.262, 8.39, 20.243], [6.268, 3.135, 22.21], [7.684, 1.377, 22.691], [3.547, 10.128, 22.398], [0.785, 10.205, 20.132], [6.31, 1.378, 24.158], [8.624, 1.433, 18.781], [6.264, 9.966, 20.109], [9.121, 8.37, 24.218], [10.34, 4.907, 19.827], [8.796, 3.128, 22.404], [3.87, 8.38, 24.216], [7.164, 2.914, 18.382], [5.018, 3.128, 23.795], [2.227, 8.571, 20.611], [2.431, 1.376, 22.691], [8.561, 2.645, 13.992], [3.87, 1.375, 24.217], [2.643, 6.731, 18.944], [1.019, 10.128, 22.205], [6.311, 8.377, 24.162], [8.872, 8.458, 18.701], [10.087, 4.822, 17.639], [3.87, 4.88, 24.226], [5.019, 6.627, 23.795], [0.888, 6.629, 20.021], [6.27, 10.122, 22.202], [7.483, 10.134, 18.583], [2.028, 2.932, 18.509], [7.427, 4.894, 20.589], [1.026, 6.622, 22.212], [4.461, 2.829, 19.206], [1.061, 1.372, 24.165], [8.793, 10.124, 22.409], [5.676, 2.469, 15.542], [6.201, 4.064, 16.704], [5.213, 6.965, 13.34], [8.928, 1.326, 16.612], [3.909, 7.678, 12.092], [9.998, 10.277, 18.499], [3.519, 8.072, 15.573], [0.858, 7.914, 12.916], [4.089, 4.674, 16.808], [7.331, 7.134, 18.199], [9.914, 2.965, 18.429], [3.484, 6.543, 14.546], [9.667, 2.198, 15.196], [6.491, 8.26, 12.938], [8.808, 7.284, 13.763], [5.995, 6.584, 14.972], [9.731, 5.45, 12.114], [10.79, 6.25, 15.127], [10.785, 0.898, 14.723], [10.654, 3.614, 15.736], [10.009, 1.387, 20.387], [2.318, 4.644, 15.372], [7.987, 7.016, 15.922], [10.778, 10.012, 16.466], [0.214, 6.444, 13.391], [4.269, 8.034, 17.193]]}, "run_times": ["melt and quench of 2 cells with the learned potential PET-MAD, 64 runs (170 atoms): 2,051 to 5,493 s each on 4 vCPUs (AMD EPYC, Intel Xeon).", "r²SCAN relaxation, 128 runs (170 atoms): 131 to 1,350 s each on 16 vCPUs (AMD EPYC, Intel Xeon).", "HSE06 single point, 4 runs (170 atoms): 487 to 845 s each on 16 vCPUs (AMD EPYC, Intel Xeon)."]}